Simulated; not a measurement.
{"formula": "BaLaCr2O8", "space_group": "C2", "property": "Bader charges", "method": {"name": "r²SCAN+U (U = 1 eV on Cr), with Bader's analysis of the density", "program": "our DFT code", "known_error": "In our tests on over 100 crystals, our DFT code's and VASP's mean charges of an element differed by 0.01 e in the median, and by about 0.3 e at most, in perchlorates, where our DFT code's match a calculation with all the electrons."}, "notes": ["Sites are numbered by element in the order of the structure's list, and are given only where an element's atoms differ by 0.05 e or more.", "A Bader charge is not an oxidation state: in a salt it's usually smaller, and in an alloy it also counts how the atoms share the space.", "Our own script averages the atoms' charges, and gives any maximum of the density on a bond between two like atoms of a non-metal or metalloid to those atoms.", "Electrons between the atoms, as in an electride, count as an atom's unless the density has a maximum there.", "The remaining notes are on the crystal's structure and ground state.", "r²SCAN+U can choose the wrong magnetic order, or give one to a crystal that really has none."], "caution": "The crystal's structure or ground state is in some doubt; see the notes after the results.", "structure": {"cell": {"a": 9.862, "b": 5.712, "c": 7.815, "beta": 90.13}, "sites": [["Ba", "2a", 0, 0, 0], ["La", "2b", 0, 0.0491, 0.5], ["Cr", "4c", 0.1664, 0.5384, 0.7839], ["O", "4c", 0.0858, 0.2903, 0.7301], ["O", "4c", 0.0858, 0.769, 0.6976], ["O", "4c", 0.1679, 0.581, 0.9896], ["O", "4c", 0.1735, 0.0283, 0.2881]], "relaxed_in": "r²SCAN+U (U = 1 eV on Cr)", "starting_structure": "a calculated one from the Alexandria database"}, "values": {"mean_charges_e": {"Ba": 1.69, "La": 2.27, "Cr": 2.15, "O": -1.03}, "charges_of_unlike_sites_e": {"O1": -1.08, "O2": -1.07, "O3": -0.92, "O4": -1.07}, "mean_basin_volumes_Å3": {"Ba": 24.8, "La": 20.5, "Cr": 7.5, "O": 18.2}}, "ground_state": {"method": "r²SCAN+U", "program": "our DFT code", "energy_above_hull_meV_per_atom": 116, "magnetic_order": "ferromagnetic", "kind_of_order_is_decided_in_this_method": false}, "notes_on_the_results": {"notes": ["The basins leave out 6% of the cell, where the density is under 0.001 electrons per bohr³.", "The remaining notes are on the crystal's structure and ground state.", "The crystal's relaxation began in space group P-3m1 with 12 atoms in the primitive cell, and didn't keep that symmetry.", "The magnetic order is undecided, since the lowest states are too close to rank with confidence.", "The ground state's Fermi level lies about 0.2 eV above a gap of about 2.4 eV, with 1 electron between them for every 12 atoms.", "The crystal comes out as a metal with its U, which suits insulators: a U favours moments, and an order of charges or orbitals that would open a gap can be missed."]}, "run_times": {"this_property": ["Our DFT code, r²SCAN+U single point with Bader charges (12 atoms, 576 k-points, spin-polarised): 2.2 min on 16 vCPUs (Intel Xeon)."]}}